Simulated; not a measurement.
{"formula": "LiCu2AsSe4", "space_group": "I-42m", "property": "relaxed structure and formation energy", "method": {"name": "r²SCAN", "program": "dft", "known_error": "On compounds other than oxides and halides in our tests, it missed measured formation enthalpies by 0.06 eV per atom and volumes by 1.6% on average. Its competing phases and elements may have used any of our builds. Put on one zero, their energies agreed within 0.13 meV per atom in nine of ten, but about one magnetic run in fifty ended in another state."}, "notes": ["A learned potential took the relaxation's first steps, and DFT finished it. No distortion of lower symmetry was looked for, except any that an order of spins or orbitals brings, so the crystal may be unstable against one.", "The hull is built from a list of measured and predicted phases of these elements, in the same method. Most of those were relaxed by a learned potential and then loosely by DFT, which in a few left the potential's cell as it was.", "In our tests the cohesive energies of 22 transition metals missed by 0.4 eV per atom on average, and a compound carries its elements' errors in proportion.", "Our list of phases has no other structure of this formula, so none was compared.", "r²SCAN puts Cu's and Ag's filled d levels too high, so such a compound's gap is typically 0.6 to 1.1 eV too narrow, and can close."], "caution": "Some of these results are doubtful; see the notes after them.", "structure": {"cell": {"a": 5.751, "c": 10.728}, "sites": [["Li", "2a", 0, 0, 0], ["Cu", "4d", 0, 0.5, 0.25], ["As", "2b", 0, 0, 0.5], ["Se", "8i", 0.2364, 0.2364, 0.3672]], "relaxed_in": "r²SCAN", "before_relaxation": {"source": "a calculated one from the Alexandria database", "space_group": "I-42m", "cell": {"a": 5.809, "c": 10.874}, "sites": [["Li", "2a", 0, 0, 0], ["Cu", "4d", 0, 0.5, 0.25], ["As", "2b", 0, 0, 0.5], ["Se", "8i", 0.2377, 0.2377, 0.3664]]}}, "values": {"formation_energy_eV_per_atom": -0.41, "energy_above_hull_meV_per_atom": 11, "cohesive_energy_eV_per_atom": 3.2, "band_gap_eV": 0.23, "gap_is_direct": true, "least_direct_gap_eV": 0.23, "density_g_per_cm3": 4.91, "volume_Å3_per_atom": 22.18, "magnetic_order": "none", "dimensions_of_bonding": 3, "is_polar": false, "nearest_neighbours_Å": {"As–Se": 2.39, "Cu–Se": 2.39, "Li–Se": 2.57}, "neighbours": {"Li": "4 Se at 2.57 Å [LiSe₄ tetrahedron]", "Cu": "4 Se at 2.39 Å [CuSe₄ tetrahedron, angles 106 to 117°]", "As": "4 Se at 2.39 Å [AsSe₄ tetrahedron]", "Se": "2 Cu at 2.39 Å, 1 As at 2.39 Å and 1 Li at 2.57 Å"}, "shortest_distances_of_other_pairs_Å": {"Li–Cu": 3.93}, "lowest_mixture_of_other_formulas": [{"formula": "CuSe", "space_group": "P-3m1", "share_of_atoms": 0.5, "formation_energy_eV_per_atom": -0.203, "structure_is_from": "our own calculations"}, {"formula": "LiAsSe2", "space_group": "Cc", "share_of_atoms": 0.5, "formation_energy_eV_per_atom": -0.638, "structure_is_from": "the Materials Project"}], "energy_above_that_mixture_meV_per_atom": 11}, "notes_on_the_results": {"notes": ["With a gap as narrow as this crystal's, r²SCAN can put the wrong valley lowest, as it does in Ge.", "Through its 4 Se, Li shares corners with 8 Cu and 4 As. Through its 4 Se, Cu shares corners with 4 Li, 4 Cu (Cu–Se–Cu 116°) and 4 As. Through its 4 Se, As shares corners with 4 Li and 8 Cu.", "The formation energy is relative to bcc Li, fcc Cu, black As (not its usual form) and trigonal Se.", "No moments survive from a start with parallel spins.", "The band gap is direct, at Γ."]}, "run_times": {"relaxation_and_ground_state": ["The learned potential PET-MAD, first guess at the structure, which DFT may not use (8 atoms): 12 s on 4 vCPUs (AMD EPYC).", "r²SCAN single point, 5 runs (8 atoms): from 11 s (75 k-points, light settings) to 23 s (245 k-points) on 4 vCPUs (Intel Xeon), summing to 80 s.", "r²SCAN relaxation (8 atoms, 5×5×5 k-mesh, 5 steps): 18 s on 4 vCPUs (Intel Xeon).", "r²SCAN single point with band energies, 3 runs (8 atoms, 147 k-points): from 5 s (bands at 3 k-points) to 38 s (bands at 90 k-points) on 4 vCPUs, summing to 60 s.", "Together these used 11 vCPU-minutes."]}}